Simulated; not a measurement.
{"series": "Knocking Si, kicked with any ligands of its own, off Si(111), with one H on each top Si atom, along the normal, after a modification (H replaced by F)", "what_changes": "the coverage, and with it the site", "about": "These values are gathered from the members' own records, and the series may have further members that aren't given here. A pair of members is compared in the methods that have both. The methods disagree on it if two put it in opposite orders, each by more than any stated margin, and it's otherwise too close to tell if one is within that margin. Signs are counted likewise. A percentage is null where the mean size is within the margin. Agreement between methods doesn't show that they're right.", "quantities": [{"quantity": "the least kick that takes it off, in eV", "methods_and_checks": ["Molecular dynamics in r²SCAN in VASP, on few k-points, with each threshold found to within 3%. Where surfaces are compared, each has one site, chosen for its few bonds to the host, and beside a foreign atom if any is. It needn't be the easiest site. A group's atoms all get the same velocity, and the threshold for a recoil of just one of them could be quite different. A sample was searched again in other functionals. Three thresholds in r²SCAN were checked against electron-beam damage. A threshold's largest part is the energy to free an atom, which was checked by 24 elements' cohesive energies, without zero-point or spin–orbit terms. In r²SCAN those are a mean of 0.36 eV (6%) off, and the differences between elements 0.51 eV (25%), of which 94% have the right sign. The three thresholds meet the marks that were set beforehand, but those differences miss theirs, of 20%, so a comparison between elemental solids is rough."], "members": [{"member": "none: SiH from atom 45, with 3 bonds to Si", "r²SCAN": 8.51}, {"member": "1 in the cell, or 0.9 per nm²: SiF from atom 58, with 3 bonds to Si", "r²SCAN": 7.7}, {"member": "3 in the cell, or 2.6 per nm²: SiF from atom 37, with 3 bonds to Si", "r²SCAN": 7.48}, {"member": "6 in the cell, or 5.2 per nm²: SiF from atom 54, with 3 bonds to Si", "r²SCAN": 7.26}, {"member": "9 in the cell, or 7.8 per nm²: SiF from atom 36, with 3 bonds to Si", "r²SCAN": 7.3}]}, {"quantity": "the frozen removal energy, in eV", "methods_and_checks": ["In VASP, on few k-points. The energy to take the kicked atoms far away with every atom frozen, theirs and the slab's, as single points on the r²SCAN structure. The slab and the free atoms are each neutral, and each the lowest that a few starting spins led to. The other methods start from r²SCAN's electronic states, and only rVV10 has long-range dispersion. Nothing relaxes, so it's more than a desorption energy. It can't be measured."], "members": [{"member": "none: SiH from atom 45, with 3 bonds to Si", "r²SCAN": 6.95, "r²SCAN+rVV10": 7.11, "PBEsol": 6.85, "RPBE": 6.1, "HSE06": 7.1}, {"member": "1 in the cell, or 0.9 per nm²: SiF from atom 58, with 3 bonds to Si", "r²SCAN": 6.29, "r²SCAN+rVV10": 6.46, "PBEsol": 6.1, "RPBE": 5.39, "HSE06": 6.41}, {"member": "3 in the cell, or 2.6 per nm²: SiF from atom 37, with 3 bonds to Si", "r²SCAN": 6.27, "r²SCAN+rVV10": 6.45, "PBEsol": 6.09, "RPBE": 5.37, "HSE06": 6.39}, {"member": "6 in the cell, or 5.2 per nm²: SiF from atom 54, with 3 bonds to Si", "r²SCAN": 6.17, "r²SCAN+rVV10": 6.36, "PBEsol": 5.99, "RPBE": 5.29, "HSE06": 6.3}, {"member": "9 in the cell, or 7.8 per nm²: SiF from atom 36, with 3 bonds to Si", "r²SCAN": 6.08, "r²SCAN+rVV10": 6.26, "PBEsol": 5.89, "RPBE": 5.19, "HSE06": 6.21}], "agreement": {"margin": 0.1, "all methods": {"on_each_member's_sign": {"agree": 5, "disagree": 0}, "on_each_pair's_order": {"agree": 6, "disagree": 0, "too_close_to_tell": 4}}, "r²SCAN+rVV10 against r²SCAN": {"on_each_member's_sign": {"agree": 5, "disagree": 0}, "on_each_pair's_order": {"agree": 6, "disagree": 0, "too_close_to_tell": 4}, "mean_difference": 0.176, "mean_absolute_difference_as_percent_of_the_mean_size": 2.8, "mean_absolute_difference_in_changes_between_members_as_percent_of_their_mean_size": 3.8}, "PBEsol against r²SCAN": {"on_each_member's_sign": {"agree": 5, "disagree": 0}, "on_each_pair's_order": {"agree": 7, "disagree": 0, "too_close_to_tell": 3}, "mean_difference": -0.168, "mean_absolute_difference_as_percent_of_the_mean_size": 2.6, "mean_absolute_difference_in_changes_between_members_as_percent_of_their_mean_size": 10.2}, "RPBE against r²SCAN": {"on_each_member's_sign": {"agree": 5, "disagree": 0}, "on_each_pair's_order": {"agree": 6, "disagree": 0, "too_close_to_tell": 4}, "mean_difference": -0.884, "mean_absolute_difference_as_percent_of_the_mean_size": 13.9, "mean_absolute_difference_in_changes_between_members_as_percent_of_their_mean_size": 6.5}, "HSE06 against r²SCAN": {"on_each_member's_sign": {"agree": 5, "disagree": 0}, "on_each_pair's_order": {"agree": 7, "disagree": 0, "too_close_to_tell": 3}, "mean_difference": 0.13, "mean_absolute_difference_as_percent_of_the_mean_size": 2.0, "mean_absolute_difference_in_changes_between_members_as_percent_of_their_mean_size": 3.8}}}]}